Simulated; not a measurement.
{"formula": "La2CoNi3As4", "space_group": "P-4m2", "property": "orbital make-up of the electronic states", "method": {"name": "r²SCAN, with Löwdin's projections of the states", "program": "our DFT code", "known_error": "In our tests on 61 crystals, our DFT code and VASP agreed within 0.05 eV on a centre and 1 point on a share nine times in ten, but another choice of orbitals often changes a share by 10 to 60% of itself, and typically moves a centre by 0.1 eV, or by 0.3 for an early metal's d and 0.7 for a metal's p."}, "notes": ["Our DFT code projects the states on free atoms' orbitals, made orthogonal by Löwdin's method, and our own script averages over energy, so counts and shares are approximate.", "A shell's centre is the mean energy of the middle 80% of its filled states, over all its element's atoms, and its marks are the means around their 10% and 90% points. Its count includes its share of the bonds, so a formally empty shell has one too.", "Energies are from the Fermi level, and states are counted down to −12 eV, or −17 for La 5d, As 4s and As 4p. A shell may have gaps between its marks, so its centre is a mean and needn't be a level. Weight in a distant band can pull a mark far out, and the centre too.", "Densities of states are of both spins, and are converged to about 5%, except beside narrow peaks and in dips. Those at the Fermi level are averaged over about 0.1 eV, so beside a steep edge they take in its tail.", "The rest of the states lies in shells that aren't named, such as most elements' outer s, or in no orbital, as between the atoms. Most metals' empty p shells aren't projected on, so their neighbours' counts and shares take in part of that weight.", "The d shell of La is wide enough to take in part of the neighbours' states, so its weight in the filled states and at the Fermi level can be too high.", "The f shell of La is empty in the free atom, so its count is mixed in from other states, and its weight in the filled states and at the Fermi level depends much on the projection.", "The remaining notes are on the crystal's structure and ground state.", "r²SCAN puts the magnetic metals Cr, Fe and Co too low in energy beside many of their compounds, so one that has been made can seem unstable, most of all where that element is among its competing phases.", "r²SCAN can give a metal moments that are too large, or that the real one lacks, and can choose the wrong order."], "caution": "The crystal's structure or ground state is in some doubt; see the notes after the results.", "values": {"filled_shells": {"La 5d": {"electrons_per_atom": 2.3, "centre_eV": null, "lower_mark_eV": null, "upper_mark_eV": -0.6}, "La 4f": {"electrons_per_atom": 0.2, "centre_eV": -1.91, "lower_mark_eV": -5.3, "upper_mark_eV": -0.3}, "Co 3d": {"electrons_per_atom": 7.8, "centre_eV": -2.15, "lower_mark_eV": -4.1, "upper_mark_eV": -0.7}, "Ni 3d": {"electrons_per_atom": 8.9, "centre_eV": -2.17, "lower_mark_eV": -4.0, "upper_mark_eV": -1.0}, "As 4s": {"electrons_per_atom": 1.6, "centre_eV": -11.66, "lower_mark_eV": -12.9, "upper_mark_eV": -7.0}, "As 4p": {"electrons_per_atom": 3.7, "centre_eV": -4.07, "lower_mark_eV": -6.1, "upper_mark_eV": -1.2}}, "states_at_the_fermi_level_per_eV_per_atom": 0.26, "mean_states_per_eV_per_atom_in_ranges_from_the_fermi_level": {"−1.5 to 0 eV": 0.84, "−0.3 to 0 eV": 0.41, "0 to 0.3 eV": 0.23, "0 to 1.5 eV": 0.38}, "shares_at_the_fermi_level_percent": {"Ni 3d": 33, "As 4p": 27, "La 5d": 17, "Co 3d": 11, "La 4f": 5, "As 4s": 2, "the rest": 5}, "states_at_the_fermi_level_per_eV_per_atom_of_its_element": {"La 5d": 0.22, "La 4f": 0.059, "Co 3d": 0.27, "Ni 3d": 0.28, "As 4s": 0.015, "As 4p": 0.17}}, "structure": {"cell": {"a": 4.233, "c": 9.536}, "sites": [["La", "2g", 0, 0.5, 0.2481], ["Co", "1a", 0, 0, 0], ["Ni", "1b", 0.5, 0.5, 0], ["Ni", "2g", 0, 0.5, 0.6141], ["As", "1c", 0.5, 0.5, 0.5], ["As", "1d", 0, 0, 0.5], ["As", "2g", 0, 0.5, 0.8691]], "relaxed_in": "r²SCAN", "starting_structure": "a calculated one from the Alexandria database"}, "ground_state": {"method": "r²SCAN", "program": "our DFT code", "energy_above_hull_meV_per_atom": 14, "magnetic_order": "ferromagnetic", "kind_of_order_is_decided_in_this_method": false}, "notes_on_the_results": {"notes": ["Part of La 5d lies far down, among the s bands, which pull its lower mark down to −9.7 eV, and can pull its centre too, which comes out at −3.18 eV, so neither is given as a value.", "Within 1.5 eV of the Fermi level the density of states, per eV and atom and averaged over about 0.1 eV, is highest (1.53) at −1.45 eV. It stays above half of that from −2.53 to −0.83 eV, which reaches beyond those 1.5 eV. Within 1.5 eV of the Fermi level it is lowest (0.23) at +0.15 eV.", "The remaining notes are on the crystal's structure and ground state.", "The magnetic order is undecided, since the lowest states are too close to rank with confidence."]}, "run_times": {"this_property": ["Our DFT code, r²SCAN single point with density of states (10 atoms, 324 k-points, 1,792-point k-mesh for the density of states, spin-polarised): 73 s on 16 vCPUs (AMD EPYC)."]}}